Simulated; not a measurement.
{"formula": "Pd6In2P", "space_group": "P-62m", "property": "plasma frequency and Fermi velocity", "method": {"name": "r²SCAN", "program": "The DFT code and BoltzTraP2 26.3.1", "known_error": "In our tests on 28 metals, its plasma frequencies missed the measured ones by 13% in the median and were mostly too high, most of all in the magnets Fe and FeSn, at 1.7 and 2.6 times the measured."}, "notes": ["BoltzTraP2 interpolated the bands from 140 irreducible k-points. The sums over the Fermi surface are at 300 K, without spin–orbit coupling. The plasma frequency is Drude's, unscreened. All electrons are taken to have one mean free path λ, which isn't calculated. Correlations that make electrons heavier are left out."], "values": {"plasma_frequency_eV": 4.59, "rms_fermi_velocity_1e5_m_per_s": 6.23, "resistivity_times_mean_free_path_1e-16_ohm_m2": 15.3, "lowest_plasma_frequency_eV": 4.18, "highest_plasma_frequency_eV": 5.32, "resistivity_times_mean_free_path_along_best_axis_1e-16_ohm_m2": 11.5, "resistivity_times_mean_free_path_along_worst_axis_1e-16_ohm_m2": 18.4}, "structure": {"cell": {"a": 7.025, "c": 3.369}, "sites": [["Pd", "3f", 0.2407, 0, 0], ["Pd", "3g", 0.6147, 0, 0.5], ["In", "2c", "1/3", "2/3", 0], ["P", "1b", 0, 0, 0.5]], "relaxed_in": "r²SCAN", "starting_structure": "a calculated one from the Alexandria database"}, "ground_state": {"method": "r²SCAN", "program": "dft", "energy_above_hull_meV_per_atom": 47, "magnetic_order": "none"}, "notes_on_the_results": {"notes": ["The plasma frequency is 4.18 eV in the ab plane and 5.32 along c, with a root mean square of 4.59. On their own k-mesh, these sums have 0.33 states per eV and atom at the Fermi level.", "The resistivity times λ is 18.4 × 10⁻¹⁶ Ω m² in the ab plane and 11.5 along c, with a harmonic mean of 15.3."]}, "run_times": {"this_property": ["r²SCAN single point with band energies, 2 runs (9 atoms, 432 k-points): 39 s (bands at 64 k-points) and 1.7 min (bands at 140 k-points) on 4 vCPUs (Intel Xeon).", "r²SCAN single point with band energies (9 atoms, 432 k-points, bands at 320 k-points): 30 s on 16 vCPUs (Intel Xeon).", "BoltzTraP2, band interpolation and Boltzmann transport, 2 runs (9 atoms, 6 bands): 8 s (140 irreducible k-points) and 9 s (64 irreducible k-points) on 4 vCPUs (Intel Xeon).", "Together these used 18 vCPU-minutes."]}}